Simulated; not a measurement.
{"formula": "Tl2PbHfTe4", "space_group": "C2/c", "property": "electric field gradients and quadrupole couplings", "method": {"name": "r²SCAN+rVV10", "program": "dft", "known_error": "In our tests on 74 crystals, 83 quadrupole couplings of various elements lay typically 10% from the measured ones, and within 25% four times in five, though small ones can be far off."}, "notes": ["The gradients are for atoms at rest. Vzz is the tensor's principal value of largest size. A coupling is the size of eQVzz/h, for the isotope's tabulated quadrupole moment Q (Stone, IAEA, INDC(NDS)-0833, 2021). A site's number counts its element's sites in the structure's order.", "Spin–orbit coupling is left out, which can move the gradients at and beside Tl, Pb, Hf and Te. In our tests it moved some heavy elements' by next to nothing, and Bi's in Bi₂Se₃ by over half.", "We haven't compared a gradient at Tl and Pb with measurement, so the known error doesn't cover it.", "The remaining notes are on the crystal's structure and ground state.", "The ground state's two gaps alone don't show whether spin–orbit coupling has inverted the bands.", "Without spin–orbit coupling, the gap in r²SCAN+rVV10 of a compound of Pb, Bi or Po can be far wider than the real one, as it is in PbTe and Bi₂Te₃.", "With spin–orbit coupling a gap in r²SCAN+rVV10 is usually too narrow, unless the bands are inverted, so it needn't be nearer the real one than the gap without."], "caution": "Some of these results are doubtful; see the notes after them.", "values": {"sites": {"Tl": {"Vzz_1e21_V_per_m2": -3.48, "asymmetry": 0.92}, "Pb": {"Vzz_1e21_V_per_m2": -4.78, "asymmetry": 0.41}, "Hf": {"Vzz_1e21_V_per_m2": -2.01, "asymmetry": 0.76, "Vzz_axis": "at 51° to its shortest bond (to Te)", "isotope": "177Hf", "quadrupole_coupling_size_MHz": 164, "highest_NQR_line_MHz": 33.0}, "Te1": {"Vzz_1e21_V_per_m2": 7.5, "asymmetry": 0.16}, "Te2": {"Vzz_1e21_V_per_m2": -8.39, "asymmetry": 0.64}}}, "structure": {"cell": {"a": 16.699, "b": 8.987, "c": 7.492, "beta": 108.98}, "sites": [["Tl", "8f", 0.2474, 0.127, 0.2287], ["Pb", "4e", 0, 0.8773, 0.25], ["Hf", "4e", 0, 0.3743, 0.25], ["Te", "8f", 0.1028, 0.3959, 0.0034], ["Te", "8f", 0.1114, 0.1504, 0.4719]], "relaxed_in": "r²SCAN+rVV10", "starting_structure": "a guess, made by putting other elements into another crystal's structure, and relaxing or resizing it with learned potentials"}, "ground_state": {"method": "r²SCAN+rVV10", "program": "dft", "energy_above_hull_meV_per_atom": 0, "magnetic_order": "none"}, "notes_on_the_results": {"notes": ["Where the asymmetry is near 1, Vzz's sign and axis say little."]}, "run_times": {"this_property": ["r²SCAN+rVV10 single point with electric field gradients (16 atoms, 75 k-points): 10 s on 16 vCPUs (AMD EPYC)."]}}